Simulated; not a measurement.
{"series": "Rh through sheets with a six-atom hole (one ring)", "what_changes": "the sheet", "about": "These values are gathered from the members' own records, and the series may have further members that aren't given here. A pair of members is compared in the methods that have both. The methods disagree on it if two put it in opposite orders, each by more than any stated margin, and it's otherwise too close to tell if one is within that margin. Signs are counted likewise. A percentage is null where the mean size is within the margin. Agreement between methods doesn't show that they're right.", "quantities": [{"quantity": "the barrier for one neutral atom to pass through, from where it lands on the upper face (0 where it falls into the opening; a low one can hide a deep trap, as it leaves out the energy to get away), in eV", "methods_and_checks": ["Plane-wave PAW DFT in our DFT code, on a neutral, free-standing sheet. r²SCAN+rVV10 (in TaS₂ and NbS₂, rev-vdW-DF2) relaxed the minima and paths, which the learned potential PET-MAD-S 1.6 proposed, and the other functionals are single points at its structures. The barriers are unchecked, as we found no measured one for a metal's passage through a known opening. Against related measurements, mostly on supported sheets or bulk crystals, r²SCAN+rVV10 missed two of our marks. Taking a top under the free atom's energy plus 0.3 eV as passable, it gave 4 of 5 reported outcomes (3 of them inferred with DFT's help), but not the only one that was blocked, Au at bilayer silica. For K on graphene it gave a binding 46% (0.46 eV) stronger, and a height just over 7% lower, than those on graphite, against marks of 25% and 7%. It met our marks on 6 bond lengths in graphene's holes (1.2% off on average; 4 are EXAFS fits of N-doped carbon powders) and on adatoms' sites and magnetism (5 of 6 right, but not Co's site). The search can miss a lower path or minimum. A second one, with other random starts and twice the effort, moved 5 of 58 random cases' barriers by over 0.1 eV: one down by 0.4 eV (53%), and four up by 8 to 14%. Another learned potential led DFT to a barrier over 0.1 eV lower in 2 of 27 (by 4 to 5%), and to such a deeper minimum in 1 of 28 (by 7% of its binding). Cells about twice as large moved 10 barriers by 0.05 eV on average (1.5% of their mean, but 45% of the smallest), and their binding energies by up to 7%, though the cases that depend most on the k-mesh weren't among them. In 4 cases VASP, on the same structures, differed by up to 0.02 eV in the barrier (at most 8%) and up to 0.13 eV in the binding energy (29% of that one)."], "members": [{"member": "graphene", "note": "From above the atom relaxes as far as it does from below, so no barrier was found on the way in. What holds it back is the depth of its minimum. In r²SCAN+rVV10 the opening holds the atom 5.7 eV more tightly than the perfect sheet does, so getting away costs more than passing.", "r²SCAN+rVV10": 0.0}, {"member": "monolayer h-BN", "note": "From above the atom relaxes as far as it does from below, so no barrier was found on the way in. What holds it back is the depth of its minimum. In r²SCAN+rVV10 the opening holds the atom 5.2 eV more tightly than the perfect sheet does, so getting away costs more than passing.", "r²SCAN+rVV10": 0.0}]}, {"quantity": "the atom's binding energy in the deepest minimum that was found at the opening with the sheet's atoms in their places, from the free atom (positive where it binds), in eV", "methods_and_checks": ["Plane-wave PAW DFT in our DFT code, on a neutral, free-standing sheet. r²SCAN+rVV10 (in TaS₂ and NbS₂, rev-vdW-DF2) relaxed the minima and paths, which the learned potential PET-MAD-S 1.6 proposed, and the other functionals are single points at its structures. The barriers are unchecked, as we found no measured one for a metal's passage through a known opening. Against related measurements, mostly on supported sheets or bulk crystals, r²SCAN+rVV10 missed two of our marks. Taking a top under the free atom's energy plus 0.3 eV as passable, it gave 4 of 5 reported outcomes (3 of them inferred with DFT's help), but not the only one that was blocked, Au at bilayer silica. For K on graphene it gave a binding 46% (0.46 eV) stronger, and a height just over 7% lower, than those on graphite, against marks of 25% and 7%. It met our marks on 6 bond lengths in graphene's holes (1.2% off on average; 4 are EXAFS fits of N-doped carbon powders) and on adatoms' sites and magnetism (5 of 6 right, but not Co's site). The search can miss a lower path or minimum. A second one, with other random starts and twice the effort, moved 5 of 58 random cases' barriers by over 0.1 eV: one down by 0.4 eV (53%), and four up by 8 to 14%. Another learned potential led DFT to a barrier over 0.1 eV lower in 2 of 27 (by 4 to 5%), and to such a deeper minimum in 1 of 28 (by 7% of its binding). Cells about twice as large moved 10 barriers by 0.05 eV on average (1.5% of their mean, but 45% of the smallest), and their binding energies by up to 7%, though the cases that depend most on the k-mesh weren't among them. In 4 cases VASP, on the same structures, differed by up to 0.02 eV in the barrier (at most 8%) and up to 0.13 eV in the binding energy (29% of that one)."], "members": [{"member": "graphene", "r²SCAN+rVV10": 7.12, "HSE06+rVV10": 6.98, "rev-vdW-DF2": 7.91, "RPBE": 7.08}, {"member": "monolayer h-BN", "r²SCAN+rVV10": 6.23, "HSE06+rVV10": 5.99, "rev-vdW-DF2": 6.42, "RPBE": 5.73}], "agreement": {"margin": 0.1, "all methods": {"on_each_member's_sign": {"agree": 2, "disagree": 0}, "on_each_pair's_order": {"agree": 1, "disagree": 0}}, "HSE06+rVV10 against r²SCAN+rVV10": {"on_each_member's_sign": {"agree": 2, "disagree": 0}, "on_each_pair's_order": {"agree": 1, "disagree": 0}, "mean_difference": -0.19, "mean_absolute_difference_as_percent_of_the_mean_size": 2.8, "mean_absolute_difference_in_changes_between_members_as_percent_of_their_mean_size": 11.2}, "rev-vdW-DF2 against r²SCAN+rVV10": {"on_each_member's_sign": {"agree": 2, "disagree": 0}, "on_each_pair's_order": {"agree": 1, "disagree": 0}, "mean_difference": 0.49, "mean_absolute_difference_as_percent_of_the_mean_size": 7.3, "mean_absolute_difference_in_changes_between_members_as_percent_of_their_mean_size": 67.4}, "RPBE against r²SCAN+rVV10": {"on_each_member's_sign": {"agree": 2, "disagree": 0}, "on_each_pair's_order": {"agree": 1, "disagree": 0}, "mean_difference": -0.27, "mean_absolute_difference_as_percent_of_the_mean_size": 4.0, "mean_absolute_difference_in_changes_between_members_as_percent_of_their_mean_size": 51.7}}}]}